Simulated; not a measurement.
{"formula": "Co3Pt", "space_group": "Cmmm", "property": "magnetic ground state among collinear orders", "method": {"name": "r²SCAN", "program": "dft", "known_error": "On metals of V to Ni other than oxides and halides in our tests, it told rightly whether a magnet has a net moment or is an antiferromagnet in 82 of 96, made strong magnets' net moments 14% too large on average, and gave moments to 13 of 22 that have no magnetic order. Its competing phases and elements may have used any of our builds. Put on one zero, their energies agreed within 0.13 meV per atom in nine of ten, but about one magnetic run in fifty ended in another state."}, "notes": ["The moments are spins alone, and a site's is that within a sphere whose radius is about 0.4 of its atom's shortest bond.", "A label such as Co1 counts that element's sites, in the structure's order.", "The values with spin–orbit coupling rest on a further run, with no atom moved and the spins started along c. All the others leave it out.", "Moments that are too large can reverse the polarisation's sign, as they do in iron.", "r²SCAN puts the magnetic metals Cr, Fe and Co too low in energy beside many of their compounds, so one that has been made can seem unstable, most of all where that element is among its competing phases.", "In our tests r²SCAN made most magnetic metals' net moments too large, a few by over half. A weak moment can be several times too large, and even a large one may not be real."], "caution": "Some of these results are doubtful; see the notes after them.", "values": {"magnetic_order": "ferromagnetic", "kind_of_order_is_decided_in_this_method": true, "net_moment_μB_per_formula_unit": 6.22, "magnetisation_T": 1.48, "site_moments_μB": {"Co1": 2.01, "Co2": 2.11, "Pt": 0.35}, "spin_polarisation_at_fermi_level_percent": -66, "with_spin_orbit": {"sizes_of_spin_moments_μB": {"Co": 2.07, "Pt": 0.35}, "net_spin_moment_μB_per_formula_unit": 6.21}, "without_it_on_the_same_k_points": {"sizes_of_spin_moments_μB": {"Co": 2.08, "Pt": 0.35}, "net_spin_moment_μB_per_formula_unit": 6.24}, "list_of_orders": [{"order": "parallel spins", "energy_meV_per_magnetic_atom": 0}, {"order": "spins opposed in 1/4 of the Co1–Co2 pairs at 2.57 Å, half of the Co2–Co2 pairs at 2.61 Å and half at 3.54 Å", "energy_meV_per_magnetic_atom": 154}, {"order": "spins opposed in half of the Co1–Co2 pairs at 2.57 Å, none of the Co2–Co2 pairs at 2.61 Å and all at 3.54 Å", "energy_meV_per_magnetic_atom": 184}, {"order": "spins opposed in all of the Co1–Co2 pairs at 2.57 Å, none of the Co2–Co2 pairs at 2.61 Å and none at 3.54 Å", "energy_meV_per_magnetic_atom": 289}]}, "measured": ["Measured on Co3Pt (hexagonal, P63/mmc): saturation magnetisation 1.38 T (298 K).", "Measured on Co3Pt (phase not stated): saturation magnetisation 1.382 T.", "Measured on Co3Pt (hexagonal, P63/mmc): saturation magnetisation 1.382 T."], "structure": {"cell": {"a": 5.221, "b": 7.1, "c": 2.646}, "sites": [["Co", "2a", 0, 0, 0], ["Co", "4f", 0.25, 0.25, 0.5], ["Pt", "2b", 0.5, 0, 0]], "relaxed_in": "r²SCAN", "starting_structure": "a calculated one from the Alexandria database"}, "ground_state": {"method": "r²SCAN", "program": "dft", "energy_above_hull_meV_per_atom": 96}, "notes_on_the_results": {"notes": ["By their coarse meshes of k-points, the list's energies can be several meV off.", "The polarisation is averaged over about 0.1 eV, and is negative since it favours the minority spin.", "The crystal lies 96 meV per atom above another structure of this formula, one from the Materials Project in space group P6_3/mmc.", "This is the lowest state found from 12 collinear starts. The list's distances and energies, per Co, are from rougher runs with fewer k-points, on the structure relaxed from parallel spins. With the two compared states relaxed and with the full k-points, the best other state lies 114 meV per Co higher. The list leaves out further states, from +220 up.", "The best other state, which lay at +154 meV per Co in the rougher runs, has relaxed into a structure that differs from the ground state's by a strain of up to 1.7% and shifts of up to 0.16 Å. A start with parallel spins that is relaxed from there reaches no clearly lower form."]}}